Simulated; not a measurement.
{"formula": "Sc4P2Se", "space_group": "R-3m", "property": "orbital make-up of the electronic states", "method": {"name": "r²SCAN, with Löwdin's projections of the states", "program": "our DFT code", "known_error": "In our tests on 61 crystals, our DFT code and VASP agreed within 0.05 eV on a centre and 1 point on a share nine times in ten, but another choice of orbitals often changes a share by 10 to 60% of itself, and typically moves a centre by 0.1 eV, or by 0.3 for an early metal's d and 0.7 for a metal's p."}, "notes": ["Our DFT code projects the states on free atoms' orbitals, made orthogonal by Löwdin's method, and our own script averages over energy, so counts and shares are approximate.", "A shell's centre is the mean energy of the middle 80% of its filled states, over all its element's atoms, and its marks are the means around their 10% and 90% points. Its count includes its share of the bonds, so a formally empty shell has one too.", "Energies are from the Fermi level, and states are counted down to −17 eV. A shell may have gaps between its marks, so its centre is a mean and needn't be a level. Weight in a distant band can pull a mark far out, and the centre too.", "Densities of states are of both spins, and are converged to about 5%, except beside narrow peaks and in dips. Those at the Fermi level are averaged over about 0.1 eV, so beside a steep edge they take in its tail.", "The rest of the states lies in shells that aren't named, such as most elements' outer s, or in no orbital, as between the atoms. Most metals' empty p shells aren't projected on, so their neighbours' counts and shares take in part of that weight.", "The d shell of Sc is wide enough to take in part of the neighbours' states, so its weight in the filled states and at the Fermi level can be too high.", "These states are calculated without spin–orbit coupling, which would split Se 4p.", "The remaining notes are on the crystal's structure and ground state.", "r²SCAN can give a metal moments that are too large, or that the real one lacks, and can choose the wrong order."], "values": {"filled_shells": {"Sc 3d": {"electrons_per_atom": 1.8, "centre_eV": -2.49, "lower_mark_eV": -7.1, "upper_mark_eV": -0.2}, "P 3p": {"electrons_per_atom": 4.1, "centre_eV": -3.4, "lower_mark_eV": -4.9, "upper_mark_eV": -2.3}, "Se 4p": {"electrons_per_atom": 4.8, "centre_eV": -4.54, "lower_mark_eV": -5.9, "upper_mark_eV": -3.1}}, "states_at_the_fermi_level_per_eV_per_atom": 0.48, "mean_states_per_eV_per_atom_in_ranges_from_the_fermi_level": {"−1.5 to 0 eV": 0.38, "−0.3 to 0 eV": 0.57, "0 to 0.3 eV": 0.44, "0 to 1.5 eV": 0.7}, "shares_at_the_fermi_level_percent": {"Sc 3d": 88, "P 3p": 2, "Se 4p": 2, "the rest": 8}, "states_at_the_fermi_level_per_eV_per_atom_of_its_element": {"Sc 3d": 0.74, "P 3p": 0.038, "Se 4p": 0.057}}, "structure": {"cell": {"a": 3.73, "c": 36.287}, "sites": [["Sc", "6c", 0, 0, 0.1282], ["Sc", "6c", 0, 0, 0.2853], ["P", "6c", 0, 0, 0.4213], ["Se", "3a", 0, 0, 0]], "relaxed_in": "r²SCAN", "starting_structure": "a calculated one from the Alexandria database"}, "ground_state": {"method": "r²SCAN", "program": "our DFT code", "energy_above_hull_meV_per_atom": 71, "magnetic_order": "antiferromagnetic"}, "notes_on_the_results": {"notes": ["Within 1.5 eV of the Fermi level the density of states, per eV and atom and averaged over about 0.1 eV, is highest (1.14) at the upper end of that range. Within 1.5 eV of the Fermi level it is lowest (0.012) at −1.45 eV."]}, "run_times": {"this_property": ["Our DFT code, r²SCAN single point with density of states, 2 runs (14 atoms, 11×11×11 k-mesh, 20×20×20 k-mesh for the density of states, spin-polarised): 2.0 to 2.2 min each on 16 vCPUs (AMD EPYC)."]}}